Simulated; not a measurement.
{"series": "Capture at the levels of Si_Ga–v_As in zinc-blende GaAs", "what_changes": "the charge", "about": "These values are gathered from the members' own records, and the series may have further members that aren't given here. A pair of members is compared in the methods that have both. The methods disagree on it if two put it in opposite orders, each by more than any stated margin, and it's otherwise too close to tell if one is within that margin. Signs are counted likewise. A percentage is null where the mean size is within the margin. Agreement between methods doesn't show that they're right.", "quantities": [{"quantity": "the level above the valence band, in eV", "methods_and_checks": ["DFT, in supercells of 120 to 224 sites, with the screened hybrid HSE06, r²SCAN with 1/ε∞ of exact exchange (DD-r²SCAN), the middle-range hybrid HISS and plain r²SCAN. Each has its own band edges and its own curves, along the line between the two charges' minima. A small v is a vacancy. HSE06's levels passed their lab check, missing 55 measured ones, mostly in Si, Ge and GaN, by 0.13 eV on average (10% of the gap), while HISS's and r²SCAN's failed it. HSE06's differences within a host missed by 0.14 eV, nearly their own mean size, its only three in oxides were about 0.4 eV too shallow, and no gate oxide or silicon nitride was checked."], "members": [{"member": "(+2/+1)", "note": "+1 is never the stable charge. Its own record has further notes.", "HSE06": 0.65, "DD-r²SCAN": 0.63, "HISS": 0.98, "r²SCAN": 0.37}, {"member": "(+1/0)", "note": "+1 is never the stable charge.", "DD-r²SCAN": 0.34, "HISS": 0.52, "r²SCAN": 0.13}, {"member": "(0/-1)", "note": "Its own record has further notes. The search for starts, in HSE06 or r²SCAN, met a state well under its own lowest Si_Ga–v_As(-1), at this charge or another, in which the host had rearranged further or another defect had formed. That state wasn't taken as a start.", "HSE06": 1.13, "DD-r²SCAN": 1.09, "HISS": 1.38, "r²SCAN": 0.87}]}, {"quantity": "the mean of the two charges' relaxation energies, in eV", "methods_and_checks": ["DFT, in supercells of 120 to 224 sites, with the screened hybrid HSE06, r²SCAN with 1/ε∞ of exact exchange (DD-r²SCAN), the middle-range hybrid HISS and plain r²SCAN. Each has its own band edges and its own curves, along the line between the two charges' minima. A small v is a vacancy. These missed their lab check: 20 in HSE06, mostly in GaN, were too large by 0.17 eV on average (53% of their mean), as an offset and not a factor, though changes within a host were good to 28%."], "members": [{"member": "(+2/+1)", "note": "+1 is never the stable charge. Its own record has further notes."}, {"member": "(+1/0)", "note": "+1 is never the stable charge."}, {"member": "(0/-1)", "note": "Its own record has further notes."}]}, {"quantity": "the classical barrier to capturing an electron, in eV, where the level is in the gap and the curves give one under 2.5", "methods_and_checks": ["DFT, in supercells of 120 to 224 sites, with the screened hybrid HSE06, r²SCAN with 1/ε∞ of exact exchange (DD-r²SCAN), the middle-range hybrid HISS and plain r²SCAN. Each has its own band edges and its own curves, along the line between the two charges' minima. A small v is a vacancy. These missed their lab check: half of 16 in HSE06 were 0.12 to 2.3 eV where the measured activation energy is under 0.09, so a high one doesn't show that the real capture is slow."], "members": [{"member": "(+2/+1)", "note": "+1 is never the stable charge. Its own record has further notes. HSE06's is not found, as the level stops moving."}, {"member": "(+1/0)", "note": "+1 is never the stable charge. HSE06's, DD-r²SCAN's, HISS's and r²SCAN's rest on an extended curve."}, {"member": "(0/-1)", "note": "Its own record has further notes.", "HSE06": 0.04, "DD-r²SCAN": 0.03, "HISS": 0.02, "r²SCAN": 0.07}]}, {"quantity": "the classical barrier to capturing a hole, in eV, where the level is in the gap and the curves give one under 2.5", "methods_and_checks": ["DFT, in supercells of 120 to 224 sites, with the screened hybrid HSE06, r²SCAN with 1/ε∞ of exact exchange (DD-r²SCAN), the middle-range hybrid HISS and plain r²SCAN. Each has its own band edges and its own curves, along the line between the two charges' minima. A small v is a vacancy. These missed their lab check: half of 16 in HSE06 were 0.12 to 2.3 eV where the measured activation energy is under 0.09, so a high one doesn't show that the real capture is slow."], "members": [{"member": "(+2/+1)", "note": "+1 is never the stable charge. Its own record has further notes.", "HSE06": 0.05, "DD-r²SCAN": 0.05, "HISS": 0.03, "r²SCAN": 0.06}, {"member": "(+1/0)", "note": "+1 is never the stable charge. HSE06's, DD-r²SCAN's and HISS's rest on an extended curve.", "HSE06": 0.0, "DD-r²SCAN": 0.01, "HISS": 0.04, "r²SCAN": 0.01}, {"member": "(0/-1)", "note": "Its own record has further notes. HSE06's is not found, as the level stops moving."}], "agreement": {"margin": 0.03, "all methods": {"on_each_member's_sign": {"agree": 0, "disagree": 0}, "on_each_pair's_order": {"agree": 0, "disagree": 0}}, "DD-r²SCAN against HSE06": {"on_each_member's_sign": {"disagree": 0}, "on_each_pair's_order": {"disagree": 0}, "mean_difference": 0.005, "mean_absolute_difference_as_percent_of_the_mean_size": null, "mean_absolute_difference_in_changes_between_members_as_percent_of_their_mean_size": 20.0}, "HISS against HSE06": {"on_each_member's_sign": {"agree": 0, "disagree": 0}, "on_each_pair's_order": {"agree": 0, "disagree": 0}, "mean_difference": 0.01, "mean_absolute_difference_as_percent_of_the_mean_size": null, "mean_absolute_difference_in_changes_between_members_as_percent_of_their_mean_size": 120.0}, "r²SCAN against HSE06": {"on_each_member's_sign": {"disagree": 0}, "on_each_pair's_order": {"disagree": 0}, "mean_difference": 0.01, "mean_absolute_difference_as_percent_of_the_mean_size": null, "mean_absolute_difference_in_changes_between_members_as_percent_of_their_mean_size": 0.0}}}]}